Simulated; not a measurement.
{"material": "amorphous Ge₃₉Se₆₁", "family": "infrared chalcogenide glasses", "design": {"base": "Se", "second": "Ge", "second_percent": 39, "third": null, "third_percent": 0, "fourth": null, "fourth_percent": 0}, "nominal_atomic_percent": {"Ge": 39.0, "Se": 61.0}, "method": "One cell of this glass, which learned potentials quenched from the melt and DFT then relaxed. One cell's values scatter about the glass's. The melts were cooled under a load, which was chosen to bring six trial glasses near their measured densities. So fast a quench leaves more disorder than a real glass has, and the composition may really crystallise or unmix. VASP then calculated the cells in r²SCAN+rVV10 at one k-point, without spin. A cell counts as relaxed if no force is over 0.15 eV/Å. A learned potential proposes how the ions follow a strain or a field, and directions in which it slides are pinned. That can leave one cell's modulus a fifth too high. The moduli are Voigt's averages, an upper bound. Neighbours are counted within 0.4 Å of the sum of their covalent radii but not across four-membered rings, and their means are over the atoms. The mean bond length averages each kind of bond's median. The formation energy is from the elements' crystals and molecules, whose runs had their own cutoff and k-meshes, with no correction. The electrons' responses are plain r²SCAN's. The spectrum is of independent electrons on a finer mesh, with the empty bands raised by HSE06's shift. Tauc's line is fitted where α is 100,000 to 400,000 per cm. The index is at 1550 nm, from that spectrum alone. The index leaves out the defects' absorption, below the Tauc gap or under 0.25 eV in r²SCAN. A nearly gapless cell's index can be a fifth from the others'.", "check_against_measurements": {"summary": "Against measurements on chalcogenide films and glasses, this method's mean error, and its root-mean-square error in a change, were: density 3% low and 4% (32 cases, and 1 with no value); Young's modulus 14% low and 20% (32 cases); index 7% high and 11% (18 cases); dielectric constant κ 4% high and 24% (8 cases, and 2 with no value); Tauc gap 22% low and 29% (27 cases). Over amorphous materials of all sorts, they were 1% high and 2% for 50 bond lengths, and 1% high and 13% for 53 coordination numbers. Between like materials the Tauc gap did no better than predicting no change. There were too few cases to judge dielectric constant κ. No formation energy or thermal conductivity was compared.", "properties": {"density": {"bar": "met", "least_change_taken_as_resolved": "10%"}, "Young's modulus": {"bar": "missed, with an error in a change of 20%, against a bar of 13% and 44% for predicting no change", "least_change_taken_as_resolved": "22%"}, "refractive index": {"bar": "missed, with an error in a change of 11%, against a bar of 3.5% and 22% for predicting no change", "least_change_taken_as_resolved": "13%"}, "mean bond length": {"bar": "missed, with an error in a change of 2.7% among films, against a bar of 2% and 22% for predicting no change", "least_change_taken_as_resolved": "4%"}, "mean coordination number": {"bar": "missed, with an error in a change of 13% (15% among films), against a bar of 10% and 69% for predicting no change", "least_change_taken_as_resolved": "17%"}}, "failed": {"Tauc gap, between like materials": "an error in a change of 29%, against a bar of 9% and 24% for predicting no change"}}, "atoms_in_the_cell": {"Ge": 39, "Se": 61}, "density_g_per_cm3": 4.398, "youngs_modulus_gpa": 20.129, "mean_coordination": 2.74, "mean_bond_length_angstrom": 2.399, "formation_energy_ev_per_atom": -0.189, "bulk_modulus_gpa": 15.638, "shear_modulus_gpa": 7.829, "failures": [], "structure_from_the_learned_potential": {"cubic_cell_side_angstrom": 14.156, "positions_angstrom": {"Ge": [[1.176, 8.184, 14.006], [10.184, 8.871, 4.553], [12.83, 7.718, 11.359], [4.213, 4.526, 11.238], [3.534, 9.678, 6.961], [4.446, 11.687, 4.913], [12.989, 0.096, 5.647], [1.777, 0.039, 3.547], [9.492, 11.081, 2.622], [3.442, 1.53, 10.063], [4.686, 11.419, 12.904], [1.748, 2.259, 12.669], [7.001, 6.358, 12.821], [3.795, 12.106, 9.935], [5.533, 1.122, 4.784], [9.585, 6.537, 7.11], [10.323, 13.561, 0.364], [11.135, 12.754, 8.413], [7.843, 4.187, 4.938], [8.142, 4.174, 1.405], [0.273, 11.655, 7.017], [8.388, 2.912, 12.229], [6.055, 8.625, 10.036], [9.428, 13.813, 10.747], [10.852, 1.876, 0.549], [9.476, 1.451, 5.369], [13.617, 2.825, 3.205], [1.815, 6.682, 6.061], [13.799, 10.795, 11.446], [11.86, 9.853, 0.309], [0.002, 4.387, 13.584], [7.066, 1.618, 7.726], [3.61, 7.833, 13.148], [12.054, 6.148, 9.572], [0.636, 3.453, 9.412], [8.103, 7.891, 2.036], [12.976, 6.396, 7.227], [4.737, 13.495, 1.726], [1.34, 5.909, 2.573]], "Se": [[8.914, 6.06, 0.085], [4.249, 2.034, 12.254], [3.791, 3.492, 8.889], [11.471, 9.634, 11.823], [0.626, 8.648, 10.54], [5.276, 1.532, 2.481], [5.858, 11.116, 10.772], [4.614, 9.629, 0.24], [9.723, 6.477, 9.469], [2.119, 4.738, 0.713], [8.888, 12.26, 9.031], [7.668, 1.262, 10.697], [5.598, 10.843, 6.823], [7.567, 8.444, 11.966], [7.224, 2.444, 0.065], [7.224, 13.964, 5.724], [0.642, 4.841, 6.985], [1.109, 8.217, 2.224], [1.189, 0.955, 10.595], [1.757, 2.379, 3.706], [5.638, 3.183, 5.902], [9.076, 13.382, 2.4], [4.93, 5.978, 13.996], [0.528, 10.421, 13.843], [13.941, 12.983, 3.869], [2.231, 10.744, 8.692], [8.117, 10.051, 4.253], [11.255, 5.273, 6.027], [2.661, 12.313, 11.998], [4.544, 14.023, 8.798], [10.76, 3.03, 12.594], [12.319, 3.842, 9.77], [14.111, 8.182, 5.996], [11.625, 10.473, 3.512], [7.232, 4.694, 11.102], [12.394, 2.337, 5.209], [3.452, 13.893, 5.393], [12.579, 10.917, 8.498], [10.839, 13.275, 6.057], [3.015, 5.762, 4.236], [10.068, 3.197, 2.387], [7.402, 6.184, 6.35], [5.739, 11.75, 2.974], [9.105, 12.561, 12.711], [5.952, 13.181, 13.892], [13.298, 6.861, 13.604], [9.126, 9.915, 0.619], [2.642, 10.165, 4.813], [6.578, 4.988, 2.903], [10.08, 6.976, 3.203], [11.6, 0.283, 10.025], [0.212, 14.133, 7.508], [1.498, 4.684, 11.505], [2.399, 13.241, 1.473], [10.436, 8.762, 6.88], [9.313, 2.482, 7.526], [13.164, 1.595, 1.215], [3.674, 7.38, 7.405], [12.332, 12.363, 0.397], [3.887, 7.762, 10.801], [13.288, 5.161, 3.057]]}}, "structure_relaxed_by_dft": {"cubic_cell_side_angstrom": 14.241, "positions_angstrom": {"Ge": [[1.328, 8.251, 13.999], [10.213, 8.818, 4.61], [12.976, 7.828, 11.299], [4.272, 4.468, 11.276], [3.177, 9.882, 6.96], [4.341, 11.764, 4.911], [12.997, 0.127, 5.668], [1.716, 0.106, 3.543], [9.717, 11.044, 2.598], [3.561, 1.37, 10.117], [4.916, 11.528, 13.0], [1.754, 2.292, 12.692], [7.087, 6.272, 12.956], [4.257, 11.711, 9.814], [5.343, 1.145, 4.897], [9.564, 6.426, 7.195], [10.601, 13.653, 0.401], [11.186, 12.786, 8.44], [7.566, 4.003, 5.058], [8.218, 4.061, 1.469], [0.005, 11.634, 6.854], [8.429, 2.79, 12.36], [6.394, 8.948, 10.324], [9.532, 13.82, 10.873], [10.996, 1.88, 0.609], [9.168, 1.769, 5.386], [13.717, 2.915, 3.231], [1.691, 6.757, 6.104], [13.964, 10.919, 11.066], [12.445, 10.098, 0.158], [0.003, 4.494, 13.514], [6.959, 1.807, 7.93], [3.803, 8.013, 13.238], [12.089, 6.17, 9.654], [0.694, 3.384, 9.464], [8.116, 8.052, 2.036], [12.964, 6.386, 7.29], [4.732, 13.626, 1.789], [1.24, 6.021, 2.542]], "Se": [[8.963, 5.928, 0.163], [4.273, 2.073, 12.34], [3.839, 3.426, 9.004], [11.7, 9.79, 11.839], [0.625, 8.692, 10.287], [5.264, 1.571, 2.578], [6.526, 11.327, 11.256], [4.722, 9.764, 0.338], [9.734, 6.367, 9.568], [2.079, 4.884, 0.667], [8.962, 12.28, 9.141], [7.705, 1.141, 10.825], [5.376, 10.88, 6.835], [7.801, 8.35, 12.259], [7.326, 2.301, 0.142], [7.135, 0.01, 5.899], [0.603, 4.875, 7.097], [1.013, 8.326, 2.118], [1.268, 0.887, 10.691], [1.779, 2.463, 3.669], [5.338, 3.246, 5.977], [9.422, 13.379, 2.471], [4.97, 6.057, 14.096], [0.688, 10.498, 13.666], [13.932, 13.198, 3.787], [1.89, 11.166, 8.445], [8.197, 10.07, 4.186], [11.253, 5.21, 6.108], [3.007, 12.294, 11.889], [4.683, 14.007, 8.873], [10.801, 2.948, 12.687], [12.487, 3.87, 9.916], [14.013, 8.172, 5.979], [11.762, 10.387, 3.681], [7.246, 4.563, 11.242], [12.439, 2.363, 5.158], [3.334, 13.989, 5.463], [12.546, 10.88, 8.584], [10.88, 13.361, 6.131], [2.899, 5.9, 4.247], [10.168, 3.162, 2.465], [7.365, 6.029, 6.456], [5.786, 11.958, 3.101], [9.23, 12.694, 12.936], [6.011, 13.349, 14.102], [13.478, 6.985, 13.549], [9.255, 9.898, 0.621], [2.489, 10.315, 4.699], [6.578, 4.813, 2.951], [10.038, 6.946, 3.239], [11.673, 0.232, 10.065], [0.113, 14.131, 7.529], [1.556, 4.735, 11.486], [2.402, 13.308, 1.525], [10.326, 8.684, 6.958], [9.267, 2.534, 7.68], [13.343, 1.772, 1.174], [3.422, 7.587, 7.502], [12.698, 12.628, 0.234], [4.089, 8.185, 10.927], [13.313, 5.25, 3.128]]}}, "run_times": ["melt and quench on a learned NEP in LAMMPS, and an anneal on PET-MAD-S 1.6, 6 runs (100 atoms): 710 to 750 s each on 4 vCPUs (Intel Xeon).", "r²SCAN+rVV10 relaxation in VASP, 6 runs (100 atoms): 349 to 3,459 s each on 16 vCPUs (AMD EPYC, Intel Xeon).", "r²SCAN response to a field in VASP, 4 runs (100 atoms): 1,932 to 2,663 s each on 16 vCPUs (AMD EPYC).", "r²SCAN+rVV10 force constants in VASP, 4 runs (100 atoms): 472 to 861 s each on 16 vCPUs (AMD EPYC, Intel Xeon).", "r²SCAN+rVV10 elastic constants in VASP, 6 runs (100 atoms): 705 to 1,176 s each on 16 vCPUs (AMD EPYC, Intel Xeon).", "HSE06 levels in VASP, 4 runs (100 atoms): 139 to 193 s each on 16 vCPUs (AMD EPYC, Intel Xeon).", "r²SCAN optical spectrum in VASP, 4 runs (100 atoms): 333 to 849 s each on 16 vCPUs (AMD EPYC, Intel Xeon)."]}